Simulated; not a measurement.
{"formula": "Rb2TlNpBr6", "space_group": "P2_1/c", "property": "electric field gradients and quadrupole couplings", "method": {"name": "r²SCAN+U (U = 1 eV on Np)", "program": "dft", "known_error": "In our tests on 74 crystals, none a known magnet or with a U, 83 quadrupole couplings lay typically 10% from the measured ones, but small ones can be far off, and in four salts with nearly degenerate d orbitals Fe's Mössbauer splittings were mostly 1.6 to 3 times too large."}, "notes": ["The gradients are for atoms at rest. Vzz is the tensor's principal value of largest size. A coupling is the size of eQVzz/h, for the isotope's tabulated quadrupole moment Q (Stone, IAEA, INDC(NDS)-0833, 2021). A site's number counts its element's sites in the structure's order.", "Spin–orbit coupling is left out, which can move the gradients at and beside Tl and Np. In our tests it moved some heavy elements' by next to nothing, and Bi's in Bi₂Se₃ by over half.", "We haven't compared a gradient at Tl with measurement, so the known error doesn't cover it.", "The gradients are those of the magnetic state, whose order, uneven filling of the orbitals or slight distortion can give a site a gradient or an asymmetry that the structure's symmetry forbids. Where it makes a site's atoms differ, the largest is given. An NQR line leaves out the hyperfine field of that order, which would split it.", "The remaining notes are on the crystal's structure and ground state.", "The ground state's moments on neptunium are the spins alone, without the orbital moments that spin–orbit coupling brings. The real moments on neptunium, and their order, may be quite different, or they may vanish.", "With spin–orbit coupling a gap in r²SCAN+U is usually too narrow, so it needn't be nearer the real one than the gap without.", "r²SCAN+U can choose the wrong magnetic order, or give one to a crystal that really has none."], "caution": "Some of these results are doubtful; see the notes after them.", "values": {"sites": {"Rb": {"Vzz_1e21_V_per_m2": -1.77, "asymmetry": 0.79, "isotope": "87Rb", "quadrupole_coupling_size_MHz": 5.7, "highest_NQR_line_MHz": 3.13}, "Tl": {"Vzz_1e21_V_per_m2": -2.62, "asymmetry": 0.84}, "Np": {"Vzz_1e21_V_per_m2": null}, "Br1": {"Vzz_1e21_V_per_m2": 7.95, "asymmetry": 0.19, "Vzz_axis": "at 14° to its shortest bond (to Np)", "isotope": "79Br", "quadrupole_coupling_size_MHz": 59.3, "highest_NQR_line_MHz": 29.8}, "Br2": {"Vzz_1e21_V_per_m2": 8.83, "asymmetry": 0.25, "Vzz_axis": "towards a neighbouring Np", "isotope": "79Br", "quadrupole_coupling_size_MHz": 65.9, "highest_NQR_line_MHz": 33.3}, "Br3": {"Vzz_1e21_V_per_m2": 7.98, "asymmetry": 0.46, "Vzz_axis": "at 13° to its shortest bond (to Np)", "isotope": "79Br", "quadrupole_coupling_size_MHz": 59.5, "highest_NQR_line_MHz": 30.8}}}, "structure": {"cell": {"a": 7.926, "b": 8.705, "c": 13.756, "beta": 123.15}, "sites": [["Rb", "4e", 0.212, 0.0857, 0.7477], ["Tl", "2a", 0, 0, 0], ["Np", "2d", 0.5, 0, 0.5], ["Br", "4e", 0.1456, 0.1763, 0.4437], ["Br", "4e", 0.2696, 0.7146, 0.4344], ["Br", "4e", 0.3917, 0.0497, 0.264]], "relaxed_in": "r²SCAN+U (U = 1 eV on Np)", "starting_structure": "a calculated one from the Alexandria database"}, "ground_state": {"method": "r²SCAN+U", "program": "dft", "energy_above_hull_meV_per_atom": 22, "magnetic_order": "ferromagnetic", "kind_of_order_is_decided_in_this_method": false}, "notes_on_the_results": {"notes": ["In 10²¹ V/m², Vzz comes out as −7.92 (asymmetry 0.23) at Np. That isn't given as a value, since the f shell may be partly filled, and this calculation can't be relied on for which of its orbitals are filled.", "By Löwdin's projections, Br1's p orbital along the axis of Vzz holds 1.75 electrons, and the two across it 1.88 each on average; Br2's p orbital along the axis of Vzz holds 1.75 electrons, and the two across it 1.88 each on average; Br3's p orbital along the axis of Vzz holds 1.75 electrons, and the two across it 1.88 each on average. These counts move charge from anions to cations, so they compare only between sites with like neighbours, and to about 0.03 electron. In our tests an imbalance of under 0.2 electron followed the gradient poorly.", "Where the asymmetry is near 1, Vzz's sign and axis say little.", "The remaining notes are on the crystal's structure and ground state.", "The magnetic order is undecided, since the lowest states are too close to rank with confidence. The spins lie 7.9 Å or more apart and hardly couple, so they would be paramagnetic at all but the lowest temperatures.", "The electrons with a U may settle in several states, and this is the lowest that a search found in this cell."]}, "run_times": {"this_property": ["r²SCAN+U single point with electric field gradients (20 atoms, 60 k-points, spin-polarised): 71 s on 16 vCPUs (Intel Xeon).", "r²SCAN+U single point (20 atoms, 60 k-points, spin-polarised): 69 s on 16 vCPUs (Intel Xeon).", "Together these used 37 vCPU-minutes."]}}